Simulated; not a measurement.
{"formula": "Y2Si2O7", "space_group": "P2_1/c", "property": "point defect", "of": {"defect": "Al on Si's site"}, "method": {"name": "HSE06 supercell at one k-point, with the atoms held where r²SCAN left them after a search in PBEsol, and corrected for its size", "program": "VASP 6.6.1, with our DFT code for the band gap and the permittivities, and pydefect 0.10.1 for the correction", "known_error": "Only two deep acceptors' levels were checked, which were 0.06 and 0.13 eV deeper than measured."}, "notes": ["Charges from +1 to −1 were calculated, in a supercell of 88 atoms whose images lie 10.4 Å apart. There, at one mean-value k-point, away from Γ, VASP relaxed seven defect structures with PBEsol, and then, with r²SCAN, the best at each charge that the defect held. A relaxation stops, often at its first step in the second functional, once it is predicted to gain under 4 meV more in the first or 8 meV in the second, and that gain is counted. One that runs out of steps may have up to 50 meV left. The size correction (after Kumagai and Oba) uses a static permittivity of 8.5 to 10.3 by axis.", "Only the nearest neighbours are listed, so longer bonds may be left out.", "The remaining notes are on the crystal's structure and ground state.", "The gap in r²SCAN is typically 20 to 30% too narrow, by our tests."], "caution": "Some of these results are doubtful; see the notes after them.", "structure": {"cell": {"a": 4.701, "b": 10.852, "c": 5.595, "beta": 96.09}, "sites": [["Y", "4e", 0.388, 0.1507, 0.5927], ["Si", "4e", 0.1405, 0.6118, 0.3566], ["O", "2a", 0, 0, 0], ["O", "4e", 0.1178, 0.2019, 0.2512], ["O", "4e", 0.2946, 0.5513, 0.135], ["O", "4e", 0.3771, 0.6823, 0.5399]], "relaxed_in": "r²SCAN", "starting_structure": "a calculated one from the Materials Project"}, "values": {"host_band_gap_eV": 6.73, "stable_charges": [0, -1], "further_charges_may_be_stable": true, "transition_levels": [{"charges": "0/-1", "above_valence_band_eV": 1.0, "below_conduction_band_eV": 5.72}]}, "ground_state": {"method": "r²SCAN", "program": "our DFT code", "energy_above_hull_meV_per_atom": 0, "magnetic_order": "none"}, "notes_on_the_results": {"notes": ["VASP then ran HSE06 on three of the defect's structures and on the perfect cell, with the atoms held. Those are the states that were stable in r²SCAN or might become so, and the hybrid hasn't tested any other charge. The valence-band top is the perfect cell's highest level, moved by r²SCAN's step from its k-point to the true top, and the gap of 6.7 eV is HSE06's by our DFT code.", "The study in r²SCAN has these doubts. At a charge of +1, but for the move of the valence-band top to HSE06's, holes are bound hardly more deeply than in the perfect crystal, if at all, and may lie on the host. So that charge isn't counted. Whether a charge more positive than 0 is stable isn't known, since that turns on an energy that this method can't give. The hybrid ran only on its structures, so a level beside a charge of +1 isn't settled here either.", "As the Fermi level rises through the gap, the defect's charge goes from 0 to −1. (0/−1) lies 1.00 eV above the valence-band top and 5.72 eV below the conduction-band bottom. No positive state was found to be stable in the gap (though the crossing (+1/0) lies only 0.01 eV inside the valence band).", "Counting from the valence-band top, the study from r²SCAN's energies, in the same gap, has (+1/0) at 0.63 eV; (0/−1) at 1.17 eV. Not all of that study's levels are settled.", "At a charge of −1, it has 4 O at 1.73 to 1.76 Å, where Si had 4 O at 1.63 Å. At a charge of 0, with one unpaired electron and 73% of the atoms' spin on one O, it has 4 O at 1.72 to 1.78 Å, where Si had 4 O at 1.63 Å.", "At a charge of +1, HSE06 leaves a force of 1.3 eV/Å, net of any in the perfect cell, on an atom of a localised state that misses being stable by 0.01 eV, so that state might gain up to some tenths of an eV by relaxing.", "HSE06 often makes so wide a gap too narrow, by a few tenths of an eV or, in the widest, by over 2 eV, so levels may lie further from one edge or both than is given, and one just inside the true gap may be missed.", "Another form of this crystal is 1 meV per atom lower, so this one may be unstable to a distortion that this supercell can't hold."]}, "run_times": {"this_property": ["Our DFT code, r²SCAN single point (22 atoms, 40 k-points): 12 s on 4 vCPUs (Intel Xeon 6975P-C).", "Our DFT code, HSE06 single point with band energies (22 atoms, 20 k-points, bands at 3 k-points): 71 s on 16 vCPUs (AMD EPYC).", "Our DFT code, r²SCAN single point with band energies (22 atoms, 72 k-points, bands at 4 k-points): 15 s on 4 vCPUs (AMD EPYC).", "Our DFT code, r²SCAN DFPT Γ-point phonons, permittivity and Born charges with their ground state (22 atoms, 40 k-points, further k-points of its own for the field's response): 2.4 min on 4 vCPUs (Intel Xeon 6975P-C).", "pydefect, finite-size charge corrections, 9 runs: 2 to 3 s each on 4 vCPUs (AMD EPYC), summing to 21 s.", "Its runs, timed or not, include those on the perfect crystal, and the semilocal search for the defect's structures."]}}